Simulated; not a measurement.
{"formula": "FeAu2", "space_group": "I4/mmm", "property": "orbital make-up of the electronic states", "method": {"name": "r²SCAN, with Löwdin's projections of the states", "program": "our DFT code", "known_error": "In our tests on 61 crystals, our DFT code and VASP agreed within 0.05 eV on a centre and 1 point on a share nine times in ten, but another choice of orbitals often changes a share by 10 to 60% of itself, and typically moves a centre by 0.1 eV, or by 0.3 for an early metal's d and 0.7 for a metal's p."}, "notes": ["Our DFT code projects the states on free atoms' orbitals, made orthogonal by Löwdin's method, and our own script averages over energy, so counts and shares are approximate.", "A shell's centre is the mean energy of the middle 80% of its filled states, over all its element's atoms, and its marks are the means around their 10% and 90% points. Its count includes its share of the bonds, so a formally empty shell has one too.", "Energies are from the Fermi level, and states are counted down to −12 eV. A shell may have gaps between its marks, so its centre is a mean and needn't be a level. Weight in a distant band can pull a mark far out, and the centre too.", "Densities of states are of both spins, and are converged to about 5%, except beside narrow peaks and in dips. Those at the Fermi level are averaged over about 0.1 eV, so beside a steep edge they take in its tail.", "The rest of the states lies in shells that aren't named, such as most elements' outer s, or in no orbital, as between the atoms. Most metals' empty p shells aren't projected on, so their neighbours' counts and shares take in part of that weight.", "These states are calculated without spin–orbit coupling, which would split Au 5d.", "The remaining notes are on the crystal's structure and ground state.", "r²SCAN puts the magnetic metals Cr, Fe and Co too low in energy beside many of their compounds, so one that has been made can seem unstable, most of all where that element is among its competing phases.", "r²SCAN can give a metal moments that are too large, or that the real one lacks, and can choose the wrong order."], "values": {"filled_shells": {"Fe 3d": {"electrons_per_atom": 6.6, "centre_eV": -3.3, "lower_mark_eV": -5.6, "upper_mark_eV": -0.6}, "Au 5d": {"electrons_per_atom": 9.7, "centre_eV": -4.77, "lower_mark_eV": -6.6, "upper_mark_eV": -2.7}}, "states_at_the_fermi_level_per_eV_per_atom": 0.57, "mean_states_per_eV_per_atom_in_ranges_from_the_fermi_level": {"−1.5 to 0 eV": 0.55, "−0.3 to 0 eV": 0.63, "0 to 0.3 eV": 0.53, "0 to 1.5 eV": 0.68}, "shares_at_the_fermi_level_percent": {"Fe 3d": 54, "Au 5d": 15, "the rest": 32}, "states_at_the_fermi_level_per_eV_per_atom_of_its_element": {"Fe 3d": 0.93, "Au 5d": 0.13}}, "structure": {"cell": {"a": 2.839, "c": 11.892}, "sites": [["Fe", "2a", 0, 0, 0], ["Au", "4e", 0, 0, 0.3443]], "relaxed_in": "r²SCAN", "starting_structure": "a calculated one from the Alexandria database"}, "ground_state": {"method": "r²SCAN", "program": "our DFT code", "energy_above_hull_meV_per_atom": 51, "magnetic_order": "antiferromagnetic"}, "notes_on_the_results": {"notes": ["Within 1.5 eV of the Fermi level the density of states, per eV and atom and averaged over about 0.1 eV, is highest (0.98) at +1.05 eV. It stays above half of that from −1.08 to +1.38 eV. Within 1.5 eV of the Fermi level it is lowest (0.33) at the lower end of that range."]}, "run_times": {"this_property": ["Our DFT code, r²SCAN single point with density of states (6 atoms, 432 k-points, 3,174-point k-mesh for the density of states, spin-polarised): 17 s on 16 vCPUs (AMD EPYC)."]}}